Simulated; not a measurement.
{"formula": "BaZnOTe", "space_group": "Cmcm", "property": "effective masses", "method": {"name": "r²SCAN+rVV10 without spin–orbit coupling or phonons, as the bare bands' conductivity masses, averaged over each edge's carriers at 300 K", "program": "The DFT code and BoltzTraP2 26.3.1", "known_error": "In our tests against HSE06 with spin–orbit coupling, r²SCAN's mean masses were 8% off for the electrons of 12 semiconductors and 13% off for the holes of nine, which were mostly too light."}, "notes": ["A carrier's mass is the harmonic mean over directions.", "The distance to the next band is the least at one k-point, among the states within 0.1 eV of the edge.", "Spin–orbit coupling on its heavy atoms can change the masses markedly.", "Coordinates of k are in the reciprocal axes of the conventional cell.", "The remaining notes are on the crystal's structure and ground state.", "The gap of an oxide of Zn, Cd, In or tetravalent Sn in r²SCAN+rVV10 is often half the real one.", "With spin–orbit coupling a gap in r²SCAN+rVV10 is usually too narrow, so it needn't be nearer the real one than the gap without."], "values": {"electron_mass_mₑ": 0.36, "electron_masses_by_direction_mₑ": {"along a": 0.19, "along c": 0.63, "along b": 0.67}, "electron_density_of_states_mass_mₑ": 0.43, "effective_density_of_conduction_states_at_300_K_per_cm3": 7e+18, "conduction_bottom_at": "zone-boundary point k = (0, 1, 0)", "distance_to_the_next_conduction_band_eV": 1.27, "hole_mass_mₑ": 0.7, "hole_masses_by_direction_mₑ": {"along c": 0.34, "along b": 1.4, "along a": 1.6}, "hole_density_of_states_mass_mₑ": 0.86, "effective_density_of_valence_states_at_300_K_per_cm3": 2e+19, "valence_top_at": "Γ", "distance_to_the_next_valence_band_eV": 0.15}, "structure": {"cell": {"a": 4.241, "b": 13.956, "c": 6.256}, "sites": [["Ba", "4c", 0, 0.409, 0.25], ["Zn", "4c", 0, 0.0881, 0.25], ["O", "4a", 0, 0, 0], ["Te", "4c", 0, 0.6957, 0.25]], "relaxed_in": "r²SCAN+rVV10", "starting_structure": "a calculated one from the Open Quantum Materials Database"}, "ground_state": {"method": "r²SCAN+rVV10", "program": "dft", "energy_above_hull_meV_per_atom": 72, "magnetic_order": "none"}, "notes_on_the_results": {"notes": ["The remaining notes are on the crystal's structure and ground state.", "The crystal's relaxation began in space group Cmc2_1 with 8 atoms in the primitive cell, and ended within 0.03 Å of the higher symmetry of space group Cmcm.", "Another structure of this formula, one from Alexandria in space group P6_3mc, lies 38 meV per atom below the crystal."]}, "run_times": {"this_property": ["r²SCAN+rVV10 single point with band energies (8 atoms, 48 k-points, bands at 70 k-points): 28 s on 4 vCPUs (Intel Xeon).", "r²SCAN+rVV10 single point with band energies, 5 runs (8 atoms, 48 k-points): from 7 s (bands at 144 k-points) to 20 s (bands at 320 k-points) on 16 vCPUs (Intel Xeon), summing to 63 s.", "BoltzTraP2, band interpolation and Boltzmann transport (8 atoms, 3 bands, 581 irreducible k-points): 26 s on 4 vCPUs (AMD EPYC).", "Together these used 20 vCPU-minutes."]}}